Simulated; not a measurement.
{"formula": "C22H16CuN10O6", "space_group": "P-1", "property": "band gap", "method": {"name": "HSE06, without phonons or spin–orbit coupling", "program": "dft", "known_error": "In our tests on nine magnetic oxides of copper, HSE06's gap was always wider than the measured one, by 1.4 eV on average."}, "notes": ["Excitations within a partly filled d shell can absorb light far below this gap.", "Coordinates of k are in the reciprocal axes of the conventional cell.", "The remaining notes are on the crystal's structure and ground state.", "r²SCAN+rVV10 can choose the wrong magnetic order, or give one to a crystal that really has none."], "caution": "The crystal's structure or ground state is in some doubt; see the notes after the results.", "values": {"band_gap_eV": 3.07, "gap_type": "direct", "valence_top_at": "zone-boundary point k = (0.5, 0.5, 0.5)", "conduction_bottom_at": "zone-boundary point k = (0.5, 0.5, 0.5)", "least_direct_gap_eV": 3.07, "sizes_of_the_largest_moments_within_atomic_spheres_μB": {"Cu": 0.74}}, "structure": {"cell": {"a": 6.95, "b": 8.857, "c": 9.724, "alpha": 76.06, "beta": 76.04, "gamma": 67.52}, "sites": [["Cu", "1a", 0, 0, 0], ["C", "2i", 0.0363, 0.4441, 0.1828], ["C", "2i", 0.1321, 0.7394, 0.8333], ["C", "2i", 0.1365, 0.6084, 0.7758], ["C", "2i", 0.1746, 0.1439, 0.4858], ["C", "2i", 0.197, 0.2397, 0.0296], ["C", "2i", 0.2063, 0.3665, 0.0854], ["C", "2i", 0.2353, 0.2728, 0.5023], ["C", "2i", 0.288, 0.0467, 0.3841], ["C", "2i", 0.293, 0.8141, 0.7925], ["C", "2i", 0.4087, 0.3039, 0.4168], ["C", "2i", 0.4742, 0.7968, 0.6873], ["O", "2i", 0.1377, 0.8336, 0.2149], ["O", "2i", 0.375, 0.6792, 0.3476], ["O", "2i", 0.3886, 0.6162, 0.1417], ["N", "2i", 0.0323, 0.1872, 0.0689], ["N", "2i", 0.2668, 0.9407, 0.8573], ["N", "2i", 0.3026, 0.7082, 0.2338], ["N", "2i", 0.4128, 0.0078, 0.8035], ["N", "2i", 0.4607, 0.0785, 0.3006], ["H", "2i", 0.0384, 0.5472, 0.2231], ["H", "2i", 0.0377, 0.1221, 0.5558], ["H", "2i", 0.1427, 0.3477, 0.5844], ["H", "2i", 0.2585, 0.9435, 0.363], ["H", "2i", 0.2746, 0.5472, 0.7033], ["H", "2i", 0.324, 0.179, 0.9503], ["H", "2i", 0.3424, 0.4054, 0.0491], ["H", "2i", 0.4538, 0.404, 0.4271]], "relaxed_in": "r²SCAN+rVV10", "starting_structure": "a measured one from the Crystallography Open Database"}, "ground_state": {"method": "r²SCAN+rVV10", "program": "dft", "energy_above_hull_meV_per_atom": 400, "band_gap_eV": 1.48, "magnetic_order": "ferromagnetic", "kind_of_order_is_decided_in_this_method": false}, "notes_on_the_results": {"notes": ["Both edges belong to the minority spin.", "The conduction bands are as low at the zone-boundary point k = (0, 0.5, 0), to within 0.01 eV.", "The remaining notes are on the crystal's structure and ground state.", "The magnetic order is undecided, since the lowest states are too close to rank with confidence."]}, "run_times": {"this_property": ["HSE06 single point with band energies (55 atoms, 18 k-points, bands at 7 k-points, spin-polarised): 85 s on 32 vCPUs (Intel Xeon)."]}}